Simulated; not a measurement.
{"formula": "Ba2TiGe2O8", "space_group": "P4bm", "property": "second-order optical susceptibility", "method": {"name": "r²SCAN perturbation theory to third order, for the electrons at low frequency with the ions held", "program": "The DFT code, with our own scripts for the figures over directions", "known_error": "In our tests on 17 crystals with gaps over 1.5 eV in r²SCAN, a main entry was typically 15% from the one measured with infrared light and at worst 3 times it, in NaNO₂, and small entries were far rougher."}, "notes": ["The response has local fields but no excitons, and keeps r²SCAN's own gap, which is about 4.6 eV on its k-mesh, though a mesh can miss the band edges.", "d is half of χ⁽²⁾, in Voigt's notation with x, y and z along a, b and c. Symmetry, and Kleinman's at low frequency, gives the entries that aren't listed, and all change sign in the inverted crystal.", "A powder's d is Kurtz and Perry's root mean square over orientations, which ignores phase matching. The largest d is a size, without its sign.", "The remaining notes are on the crystal's structure and ground state.", "A measured crystal that otherwise matches it is reported with a distortion to a lower symmetry, which the calculated one lacks.", "In a wide-gap oxide of Ti, V, Nb, Ta, Mo or W, the gap in r²SCAN is typically 0 to 15% below the measured edge of absorption, by our tests."], "structure": {"cell": {"a": 8.762, "c": 5.365}, "sites": [["Ba", "4c", 0.172, 0.672, 0], ["Ti", "2a", 0, 0, 0.4425], ["Ge", "4c", 0.3681, 0.8681, 0.4784], ["O", "2a", 0, 0, 0.7568], ["O", "2b", 0.5, 0, 0.3414], ["O", "4c", 0.3729, 0.8729, 0.7972], ["O", "8d", 0.0806, 0.1985, 0.3296]], "relaxed_in": "r²SCAN", "starting_structure": "a measured one from the Crystallography Open Database"}, "values": {"powder_d_pm_per_V": 3.09, "largest_d_with_pump_and_harmonic_polarised_alike_pm_per_V": 3.55, "light_polarised_for_that_d": "at θ = 59° from z, at any φ", "d_pm_per_V": {"d31": -3.28, "d33": 1.39}, "refractive_indices_for_light_polarised": {"across c": 1.823, "along c": 1.789}, "miller_ratio_pm_per_V": 0.26}, "ground_state": {"method": "r²SCAN", "program": "dft", "energy_above_hull_meV_per_atom": 9, "magnetic_order": "none"}, "notes_on_the_results": {"notes": ["Miller's ratio is the powder's d over the cube of the mean linear susceptibility. The run bounds its own numerical error at 0.07 pm/V in an entry of d.", "The remaining notes are on the crystal's structure and ground state.", "The crystal's relaxation began in space group Cmm2 with 26 atoms in the primitive cell, and ended within 0.03 Å of the higher symmetry of space group P4bm."]}, "run_times": {"this_property": ["r²SCAN DFPT Raman tensors and χ⁽²⁾ with their ground state (26 atoms, 12 k-points, 96-point k-mesh for the field's response in a reduced basis): 24 min on 16 vCPUs (AMD EPYC)."]}}